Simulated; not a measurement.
{"formula": "SrMn2As2", "space_group": "P-3m1", "property": "relaxed structure and ground state", "method": {"name": "PBE+D3", "program": "dft", "in_general": "The crystal is relaxed with density functional theory in a plane-wave PAW code, using PBE+D3, with spin. That is PBE, a GGA functional, with the D3(BJ) correction for dispersion forces. DFT starts from a learned potential's guess (PET-MAD or PET-OMat) where that lies near the starting structure, and from the starting structure too where the guess goes far. A few collinear magnetic orders are tried wherever a moment survives, and the relaxation keeps the starting symmetry unless such an order lowers it. All this is at 0 K, for perfectly ordered crystals, without zero-point energy, spin–orbit coupling or a Hubbard U."}, "values": {"volume_Å3_per_atom": 21.44, "density_g_per_cm3": 5.38, "formation_energy_eV_per_atom": -0.553, "band_gap_eV": 0.0, "magnetic_order": "antiferromagnetic", "net_spin_moment_μB_per_formula_unit": 0.0, "largest_atomic_spin_moment_μB": 3.41}, "structure": {"cell": {"a": 4.151, "c": 7.183}, "sites": [["Sr", "1a", 0, 0, 0], ["Mn", "2d", "1/3", "2/3", 0.3894], ["As", "2d", "1/3", "2/3", 0.7249]], "relaxed_in": "PBE+D3", "starting_structure": "a calculated one from the Materials Project", "before_relaxation": {"space_group": "P-3m1", "cell": {"a": 4.076, "c": 7.351}, "sites": [["Sr", "1a", 0, 0, 0], ["Mn", "2d", "1/3", "2/3", 0.3877], ["As", "2d", "1/3", "2/3", 0.718]]}}, "notes_on_the_results": {"notes": ["Relaxed SrMn₂As₂: space group P-3m1, 5 atoms in the primitive cell, 21.44 Å³ per atom, 5.38 g/cm³", "Neighbours: Sr has 6 As at 3.11 Å [SrAs₆ octahedron, angles 84 to 96°]. Mn has 4 As (1 at 2.41 and 3 at 2.53 Å) and 3 Mn at 2.88 Å [MnAs₄ tetrahedron]. As has 4 Mn (1 at 2.41 and 3 at 2.53 Å) and 3 Sr at 3.11 Å. The shortest Sr–Mn distance is 3.68 Å.", "Formation energy: −0.553 eV per atom, from fcc Sr (space group Fm-3m), antiferromagnetic γ-Mn (space group I4/mmm, not its usual form) and grey As (space group R-3m).", "Magnetism: antiferromagnetic, with no net moment. Spins are opposed in all of the Mn–Mn pairs at 2.88 Å and in none at 4.15 Å. The spins form alternating (001) layers, 1.6 to 5.6 Å apart. The moments within atomic spheres, whose radii are about 0.4 of each atom's shortest bond and so grow with it, are Mn ±3.41 μB.", "This is the lowest state found from 21 collinear starts. On one structure close to the final one, rougher runs with fewer k-points give the states these energies in meV per Mn, by the share of Mn–Mn pairs that are opposed: this order (all at 2.88 Å and all at 6.09 Å), −345; all at 2.88 Å and none at 6.09 Å, −332; 2/3 at 2.88 Å and 2/3 at 6.09 Å, −255; 1/3 at 2.88 Å and 1/3 at 6.09 Å, −125; parallel, 0. With each relaxed and with the full k-points, this state lies 261 meV per Mn below parallel spins. The list leaves out further states, from −34 up.", "Band gap (PBE+D3): none, so it is a metal. The density of states at the Fermi level, averaged over about 0.1 eV, is 0.31 per eV per atom."]}, "run_times": {"this_calculation": ["The learned potential PET-OMat, first guess at the structure, which DFT may not use (5 atoms): 8 s on 4 vCPUs (Intel Xeon).", "PBE+D3 single point, 27 runs: from 4 s (5 atoms, 144 k-points, spin-polarised) to 14 s (10 atoms, 250 k-points, spin-polarised, light settings) on 4 vCPUs (AMD EPYC), summing to 3.0 min.", "PBE+D3 single point, 6 runs (10 atoms, spin-polarised, light settings): from 5 s to 9 s (both of those: 288 k-points) on 16 vCPUs, summing to 41 s.", "PBE+D3 relaxation, 3 runs (5 atoms, spin-polarised): from 9 s (405 k-points, 6 steps) to 13 s (450 k-points, 6 steps) on 4 vCPUs (AMD EPYC), summing to 33 s.", "PBE+D3 relaxation (10 atoms, 192 k-points, spin-polarised, 7 steps): 19 s on 16 vCPUs (Intel Xeon).", "PBE+D3 single point with band energies (5 atoms, 972 k-points, bands at 238 k-points, spin-polarised): 27 s on 4 vCPUs (AMD EPYC).", "s-dftd3, D3 dispersion energies at several volumes (5 atoms): 1 s on 4 vCPUs (Intel Xeon).", "Together these used 33 vCPU-minutes."]}}